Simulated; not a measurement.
{"formula": "Sr6Bi2AsN", "space_group": "P2_1/c", "property": "spin–orbit splittings at the band edges", "method": {"name": "r²SCAN with spin–orbit coupling", "program": "dft", "known_error": "In our tests on 11 semiconductors with no atom heavier than tellurium, r²SCAN's split-off energies were typically 5% under the measured ones (in Carrier and Wei, arXiv:cond-mat/0403409), while its gaps are usually too narrow, and its spin splittings have had only one test against measurement (Sakano et al., arXiv:1205.3005)."}, "notes": ["The bands, and so the gap, were made self-consistent with spin–orbit coupling, with no atom moved.", "The crystal has an inversion, which with time reversal keeps every level twofold, so no band's spins are split.", "The remaining notes are on the crystal's structure and ground state.", "Without spin–orbit coupling, the gap in r²SCAN+rVV10 of a compound of Pb, Bi or Po can be far wider than the real one, as it is in PbTe and Bi₂Te₃.", "With spin–orbit coupling a gap in r²SCAN+rVV10 is usually too narrow, so it needn't be nearer the real one than the gap without."], "values": {"r²SCAN_gap_without_the_coupling_eV": 0.94, "r²SCAN_gap_with_the_coupling_eV": 0.73, "valence_top_at": "Γ", "conduction_bottom_at": "Γ", "valence_spin_splitting_meV": 0, "valence_spin_splitting_coefficient_α_eV_Å": 0, "conduction_spin_splitting_meV": 0, "conduction_spin_splitting_coefficient_α_eV_Å": 0}, "structure": {"cell": {"a": 7.712, "b": 7.811, "c": 13.413, "beta": 124.97}, "sites": [["Sr", "4e", 0.2005, 0.0156, 0.2664], ["Sr", "4e", 0.2577, 0.691, 0.0351], ["Sr", "4e", 0.3454, 0.2218, 0.0344], ["Bi", "4e", 0.2584, 0.0401, 0.7503], ["As", "2a", 0, 0, 0], ["N", "2d", 0.5, 0, 0.5]], "relaxed_in": "r²SCAN+rVV10", "starting_structure": "a calculated one from the Alexandria database"}, "ground_state": {"method": "r²SCAN+rVV10", "program": "dft", "energy_above_hull_meV_per_atom": 50, "magnetic_order": "none"}, "notes_on_the_results": {"notes": ["Without the coupling, the valence edge at Γ has three levels within 80 meV. With it, the second pair of levels there lies 39 meV lower than the first, and the third 495 meV lower. The closest fit to one threefold level has a split-off energy of 471 meV. That doesn't count as a value, since without the coupling another level lies 492 meV lower, and the coupling here may be strong enough to mingle the two.", "Without the coupling, the conduction edge isn't a threefold level that lies clear of the other bands, so it gets no split-off energy."]}, "run_times": {"this_property": ["r²SCAN single point (20 atoms, 18 k-points): 22 s on 4 vCPUs (AMD EPYC).", "r²SCAN single point (20 atoms, 75 k-points): 12 s on 16 vCPUs (AMD EPYC).", "r²SCAN single point with band energies, 2 runs (20 atoms, 36 k-points): 11 s (bands at 5 k-points) and 31 s (bands at 96 k-points) on 16 vCPUs (AMD EPYC).", "r²SCAN+SOC single point with band energies (20 atoms, 24 k-points, with a search for the band edges over many further k-points): 35 s on 16 vCPUs (AMD EPYC).", "Together these used 25 vCPU-minutes."]}}